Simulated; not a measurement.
{"formula": "BiSbTe3", "space_group": "P2/m", "property": "point defect", "of": {"defect": "Te on Bi's site"}, "method": {"name": "r²SCAN+rVV10 supercell at one k-point, searched from several starting structures in PBEsol, corrected for its size, and set against HSE06's band edges, with the energies of the states that are stable or nearly so from a larger supercell of 100 atoms", "program": "VASP 6.6.1, with our DFT code for the band edges and the permittivity, and pydefect 0.10.1 for the correction", "known_error": "This sort of defect wasn't checked systematically, but donors' levels deeper than 0.1 eV were 0.4 eV from measured ones on average, and anion vacancies' 0.6 eV; formation energies were 0.5 eV off for Schottky and Frenkel pairs, nearly all in halides, and a like calculation of neutral oxygen vacancies was 0.8 eV off; those tests had no larger supercell."}, "notes": ["The remaining notes are on the crystal's structure and ground state.", "The ground state's two gaps alone don't show whether spin–orbit coupling has inverted the bands.", "Without spin–orbit coupling, the gap in r²SCAN+rVV10 of a compound of Pb, Bi or Po can be far wider than the real one, as it is in PbTe and Bi₂Te₃.", "With spin–orbit coupling a gap in r²SCAN+rVV10 is usually too narrow, unless the bands are inverted, so it needn't be nearer the real one than the gap without."], "caution": "Some of these results are doubtful; see the notes after them.", "structure": {"cell": {"a": 7.521, "b": 4.338, "c": 10.715, "beta": 103.49}, "sites": [["Bi", "2m", 0.3964, 0, 0.1946], ["Sb", "2n", 0.1015, 0.5, 0.8087], ["Te", "1a", 0, 0, 0], ["Te", "1e", 0.5, 0.5, 0], ["Te", "2m", 0.207, 0, 0.6467], ["Te", "2n", 0.2762, 0.5, 0.3593]], "relaxed_in": "r²SCAN+rVV10", "starting_structure": "an ordered model of a disordered alloy, made by putting other elements into a structure from the Materials Project or the Crystallography Open Database and relaxing it with the learned potential PET-OMat"}, "values": {"host_band_gap_eV": 0.63, "stable_charges": [1, -1], "further_charges_may_be_stable": true, "transition_levels": [{"charges": "+1/-1", "above_valence_band_eV": 0.36, "below_conduction_band_eV": 0.27}], "formation_energy_with_fermi_level_at_valence_band_top_eV": {"+1": 0.32, "0": 0.77, "-1": 1.05}, "formation_energy_with_fermi_level_in_mid_gap_eV": 0.64, "growth_for_these_energies": {"favours_the_defect": "most", "chemical_potentials_from_elements_at_0_K_eV": {"Te": 0.0, "Bi": -0.67}, "in_equilibrium_with": ["elemental Te", "solid BiSb₃Te₆ from the Materials Project"]}, "opposite_growth": {"chemical_potentials_from_elements_at_0_K_eV": {"Te": -0.22, "Bi": -0.34}, "in_equilibrium_with": ["elemental Sb", "solid Bi₂Te₃ from the Materials Project"], "adds_to_formation_energy_eV": 0.56}, "capture_of_a_carrier": {"charge_before": 0, "captures": "electron", "zero_phonon_line_eV": 0.35, "relaxation_energy_eV": 0.3, "mean_phonon_energy_meV": 8, "huang_rhys_factor": 35.2, "classical_barrier_to_nonradiative_capture_eV": 0.0, "emission_peak_if_radiative_eV": null, "emission_width_at_300_K_eV": null}}, "ground_state": {"method": "r²SCAN+rVV10", "program": "our DFT code", "energy_above_hull_meV_per_atom": 0, "magnetic_order": "none"}, "notes_on_the_results": {"notes": ["Charges from +1 to −1 were calculated, in a supercell of 50 atoms whose images lie 11.5 Å apart. There, at one mean-value k-point, away from Γ, VASP relaxed 17 defect structures with PBEsol, and then, with r²SCAN+rVV10, the best at each charge that the defect held. A relaxation stops, often at its first step in the second functional, once it is predicted to gain under 4 meV more in the first or 8 meV in the second, and that gain is counted. One that runs out of steps may have up to 50 meV left. The size correction (after Kumagai and Oba) uses a static permittivity of 23 to 154 by axis, from our DFT code's perturbation theory with r²SCAN. That functional gives this crystal a direct gap of only 0.49 eV, so the permittivity is a rough one, from a coarse k-mesh that avoids the points of high symmetry.", "Aligned by the mean electrostatic potential, HSE06's valence-band top lies 0.14 eV below r²SCAN+rVV10's, and its conduction-band bottom 0.04 eV above r²SCAN+rVV10's, whose gap is 0.46 eV with the supercell's settings. These values leave out spin–orbit coupling, which narrows the ground state's gap by 0.37 eV. Unless it is said below, a deep level stays put while those edges move, so its depth changes by that edge's shift.", "With r²SCAN+rVV10, VASP also relaxed the states that are stable or nearly so in a larger supercell, of 100 atoms whose images lie 15.1 Å apart, and corrected them likewise. That changed their energies by +0.02 eV at +1, +0.04 eV at 0 and +0.06 eV at −1. The results include those changes, while the structures, the relaxation that follows a capture and any other state's energy are the first cell's. Counting from the valence-band top, the first cell alone gave (+1/−1) at 0.35 eV.", "The level (+1/−1) takes more than one electron at once, but there the charge 0 lies 0.08 eV higher, so near that a negative U isn't shown.", "At a charge of +1, it has 6 Te at 2.96 to 3.18 Å, where Bi had 6 Te at 3.06 to 3.23 Å. At a charge of −1, it has 3 Te at 2.88 to 2.95 Å, where Bi had 6 Te at 3.06 to 3.23 Å, and lies 1.4 Å off the site.", "At a charge of 0 the defect can capture an electron from the conduction-band bottom, which frees 0.35 eV. The atoms then move, by 18.0 amu^½ Å in mass-weighted distance, and give 0.30 eV to phonons, so the emission peaks at 0.05 eV. Of that relaxation, 0.03 eV is the correction for the cell's size, mostly for the ions' polarisation beyond it. The motion and its forces are only those within the cell. By the forces that set off that motion, the phonons' mean energy is 8 meV, and so the Huang–Rhys factor is 35. That makes the band 0.12 eV wide at half its height in the cold, and 0.29 eV at 300 K. The two states' parabolas cross 0.00 eV up, which is the classical barrier to capture without light. Any error in HSE06's gap passes into these energies. This capture is at the level (0/−1), 0.29 eV above the valence-band top and 0.35 eV below the conduction-band bottom. That isn't among the levels above, since the state at a charge of 0 misses being stable by 0.08 eV where it comes nearest. In that state, with one unpaired electron and 55% of the atoms' spin on two Te, it has 6 Te at 2.91 to 3.31 Å, where Bi had 6 Te at 3.06 to 3.23 Å. Stiff modes rule the phonons' mean energy, so the Huang–Rhys factor is a lower bound. By these energies so much of what the capture frees goes to phonons that it would hardly give light, so its peak and width are only for information. In our tests in GaN, this method's emission peaks were 0.15 to 0.9 eV too low.", "Places off the site weren't searched at a charge of +1, and so small an ion may lie lower at one. Only the nearest neighbours are listed, so longer bonds may be left out."]}, "run_times": {"this_property": ["Our DFT code, r²SCAN single point, 2 runs (10 atoms): 9 s (30 k-points) and 19 s (120 k-points) on 4 vCPUs (AMD EPYC).", "Our DFT code, r²SCAN single point with band energies (10 atoms, 72 k-points, bands at 124 k-points): 15 s on 16 vCPUs (AMD EPYC).", "Our DFT code, r²SCAN single point with band energies, 3 runs (10 atoms): from 14 s (70 k-points, bands at 4 k-points) to 20 s (72 k-points, bands at 33 k-points) on 4 vCPUs (AMD EPYC), summing to 49 s.", "Our DFT code, HSE06 single point with band energies (10 atoms, 50 k-points, bands at 7 k-points): 4.8 min on 16 vCPUs (AMD EPYC).", "Our DFT code, r²SCAN DFPT permittivity and Born charges with their ground state (10 atoms, 30 k-points): 2.0 min on 16 vCPUs (AMD EPYC).", "Our DFT code, r²SCAN DFPT Γ-point phonons with their ground state (10 atoms, 30 k-points): 6.3 min on 16 vCPUs (AMD EPYC).", "pydefect, finite-size charge corrections, 19 runs: 2 to 4 s each on 4 vCPUs, summing to 57 s.", "Its runs, timed or not, include those on the perfect crystal, and any on an element, but not those behind its hull of competing phases."]}}